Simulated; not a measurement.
{"formula": "Au14GeSb", "space_group": "Amm2", "property": "relaxed structure and formation energy", "method": {"name": "r²SCAN", "program": "dft", "known_error": "On alloys and other crystals with few anions or none in our tests, it missed measured formation enthalpies by 0.05 eV per atom and volumes by 1.5% on average. Its competing phases and elements may have used any of our builds. Put on one zero, their energies agreed within 0.13 meV per atom in nine of ten, but about one magnetic run in fifty ended in another state."}, "notes": ["The values with spin–orbit coupling rest on a further run, with no atom moved. All the others leave it out.", "The hull is built from a list of measured and predicted phases of these elements, in the same method. Most of those were relaxed by a learned potential and then loosely by DFT, which in a few left the potential's cell as it was.", "In our tests the cohesive energies of 22 transition metals missed by 0.4 eV per atom on average, and a compound carries its elements' errors in proportion.", "The states at the Fermi level are averaged over about 0.1 eV.", "A label such as Au1 counts that element's sites, in the structure's order.", "The formation energy is relative to fcc Au, diamond Ge and rhombohedral Sb.", "Our list of phases has no other structure of this formula, so none was compared."], "structure": {"cell": {"a": 9.628, "b": 5.926, "c": 10.124}, "sites": [["Au", "2a", 0, 0, 0.0009], ["Au", "2a", 0, 0, 0.5], ["Au", "4c", 0.2452, 0, 0.6684], ["Au", "4c", 0.2513, 0, 0.1671], ["Au", "4d", 0, 0.2476, 0.2488], ["Au", "4e", 0.5, 0.246, 0.7496], ["Au", "8f", 0.2458, 0.2471, 0.9171], ["Ge", "2b", 0.5, 0, 0.0073], ["Sb", "2b", 0.5, 0, 0.4963]], "relaxed_in": "r²SCAN", "before_relaxation": {"source": "a calculated one from the Alexandria database", "space_group": "Amm2", "cell": {"a": 9.6, "b": 6.109, "c": 10.156}, "sites": [["Au", "2a", 0, 0, 0], ["Au", "2a", 0, 0, 0.4991], ["Au", "4c", 0.2458, 0, 0.6714], ["Au", "4c", 0.2526, 0, 0.1713], ["Au", "4d", 0, 0.2468, 0.248], ["Au", "4e", 0.5, 0.2454, 0.7486], ["Au", "8f", 0.2471, 0.2459, 0.9212], ["Ge", "2b", 0.5, 0, 0.0021], ["Sb", "2b", 0.5, 0, 0.4953]]}}, "values": {"formation_energy_eV_per_atom": 0.075, "energy_above_hull_meV_per_atom": 84, "cohesive_energy_eV_per_atom": 3.32, "band_gap_eV": 0.0, "states_at_fermi_level_per_eV_per_atom": 0.25, "unenhanced_sommerfeld_coefficient_mJ_per_K2_per_mol_of_atoms": 0.58, "density_g_per_cm3": 16.97, "volume_Å3_per_atom": 18.05, "magnetic_order": "none", "formation_energy_with_spin_orbit_eV_per_atom": 0.081, "band_gap_with_spin_orbit_eV": 0.0, "states_at_fermi_level_with_spin_orbit_per_eV_per_atom": 0.27, "dimensions_of_bonding": 3, "is_polar": true, "nearest_neighbours_Å": {"Au–Ge": 2.88, "Au–Au": 2.91, "Au–Sb": 2.92}, "neighbours": {"Au1, Au2 and Au5": "12 Au at 2.91 to 2.99 Å [anticuboctahedron]", "Au3": "11 Au at 2.91 to 2.97 Å and 1 Sb at 3.01 Å [anticuboctahedron]", "Au4": "1 Ge at 2.89 Å and 11 Au at 2.92 to 2.96 Å [anticuboctahedron]", "Au6": "2 Ge at 2.88 and 2.99 Å, 8 Au at 2.92 to 3.01 Å and 2 Sb at 2.92 and 2.95 Å [anticuboctahedron]", "Au7": "10 Au at 2.91 to 3.00 Å, 1 Sb at 2.98 Å and 1 Ge at 2.99 Å [anticuboctahedron]", "Ge": "10 Au (2 at 2.88, 2 at 2.89 and 6 at 2.99 Å) and 2 Sb at 2.97 Å [anticuboctahedron]", "Sb": "10 Au at 2.92 to 3.01 Å and 2 Ge at 2.97 Å [anticuboctahedron]"}, "lowest_mixture_of_other_formulas": [{"formula": "Au", "share_of_atoms": 0.812}, {"formula": "AuGeSb", "space_group": "C2", "share_of_atoms": 0.188, "formation_energy_eV_per_atom": -0.046, "structure_is_by_analogy": true}], "energy_above_that_mixture_meV_per_atom": 84}, "notes_on_the_results": {"notes": ["DFT reaches this structure both by itself and after a learned potential has taken the relaxation's first steps. No distortion of lower symmetry was looked for, except any that an order of spins or orbitals brings, so the crystal may be unstable against one.", "No lower state came from starting with parallel spins."]}, "run_times": {"relaxation_and_ground_state": ["The learned potential PET-MAD, first guess at the structure, which DFT may not use (16 atoms): 10 s on 4 vCPUs (Intel Xeon).", "r²SCAN single point, 3 runs (16 atoms): from 34 s to 40 s (both of those: 32 k-points, spin-polarised) on 4 vCPUs (Intel Xeon), summing to 1.9 min.", "r²SCAN single point, 3 runs (16 atoms): from 26 s (120 k-points, spin-polarised, light settings) to 1.7 min (864 k-points) on 16 vCPUs (Intel Xeon), summing to 2.8 min.", "r²SCAN relaxation, 4 runs (16 atoms): from 28 s (48 k-points, 6 steps) to 2.6 min (864 k-points, 6 steps) on 16 vCPUs (Intel Xeon), summing to 4.9 min.", "r²SCAN single point with band energies (16 atoms, 180 k-points, bands at 178 k-points): 42 s on 16 vCPUs (Intel Xeon).", "r²SCAN single point with density of states (16 atoms, 75 k-points, 600-point k-mesh for the density of states): 46 s on 16 vCPUs (Intel Xeon).", "r²SCAN+SOC single point with density of states (16 atoms, 75 k-points, 600-point k-mesh for the density of states): 2.4 min on 16 vCPUs (Intel Xeon).", "Together these used 3.2 vCPU-hours."]}}